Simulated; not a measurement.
{"series": "On the (110) face of a rutile difluoride, SOCl₂ hands one Cl to a metal atom, and leaves with one of the surface's halogen atoms", "what_changes": "the compound", "about": "These values are gathered from the members' own records, and the series may have further members that aren't given here. A pair of members is compared in the methods that have both. The methods disagree on it if two put it in opposite orders, each by more than any stated margin, and it's otherwise too close to tell if one is within that margin. Signs are counted likewise. A percentage is null where the mean size is within the margin. Agreement between methods doesn't show that they're right.", "quantities": [{"quantity": "the barrier from the lowest earlier minimum on the surface to the saddle, in eV", "methods_and_checks": ["A model of a step in thermal atomic layer etching. Materials and reagents are varied systematically, so this pair needn't be a known or workable etch. A star marks what is bound to the surface. Each gas is the one written molecule, though some would condense or form dimers, as those of Al and Ga do strongly. Plane-wave PAW DFT on slabs in the DFT code, with no zero-point terms. A learned potential proposed the structures, r²SCAN+rVV10 converged them, and any other method is a single point on those. This sort missed our check against the temperatures at which chlorosilanes begin to exchange Cl for F on fluoride powders, which tests only an order. Over 14 cases, the path's highest point over the free reagent in r²SCAN+rVV10 put 16 of 22 like pairs (73%) in the measured order, where the mark was 75% and chance gives 50%. No other reagent or sort of surface was tested. Si(CH₃)₄, which doesn't react, lay above SiCl₄ on 5 of the 5 fluorides that have both values, where the mark was 5 of 6. No single step's measured barrier was found. RPBE has no dispersion term, so can put a state that dispersion binds, as it does a large adsorbed molecule, far too high. The methods' agreement is therefore also counted without it. A search with twice the effort and another seed led DFT to a highest saddle or a product over 0.1 eV lower in 8 of 28 repeated cases (by up to 1.19 eV), and to another sort of outcome in 3. On bare oxides alone, it found a lower one in 4 of 7. "], "members": [{"member": "MgF₂", "note": "F* + SOCl₂ → Cl* + SOFCl. S goes to a bridging F that isn't bonded to that Mg atom. In r²SCAN+rVV10 this path's own products lie 1.1 eV above the saddle. In r²SCAN+rVV10 another proposed path, which wasn't followed, has a saddle 0.7 eV lower. Its own record lists a doubt.", "r²SCAN+rVV10": 1.18, "HSE06-D3(BJ)": 1.25, "rev-vdW-DF2": 1.07, "RPBE": 1.08, "ωB97M-V": 1.19}, {"member": "ZnF₂", "note": "F* + SOCl₂ → Cl* + SOFCl. S goes to a bridging F that isn't bonded to that Zn atom. In r²SCAN+rVV10 this path's own products lie 0.1 eV above the saddle. Its own record lists a doubt. ", "r²SCAN+rVV10": 0.86, "HSE06-D3(BJ)": 0.84, "rev-vdW-DF2": 0.71, "RPBE": 0.45, "ωB97M-V": 0.84}], "agreement": {"margin": 0.03, "all methods but RPBE": {"on_each_member's_sign": {"agree": 2, "disagree": 0}, "on_each_pair's_order": {"agree": 1, "disagree": 0}}, "all methods": {"on_each_member's_sign": {"agree": 2, "disagree": 0}, "on_each_pair's_order": {"agree": 1, "disagree": 0}}, "HSE06-D3(BJ) against r²SCAN+rVV10": {"on_each_member's_sign": {"agree": 2, "disagree": 0}, "on_each_pair's_order": {"agree": 1, "disagree": 0}, "mean_difference": 0.025, "mean_absolute_difference_as_percent_of_the_mean_size": 4.4, "mean_absolute_difference_in_changes_between_members_as_percent_of_their_mean_size": 28.1}, "rev-vdW-DF2 against r²SCAN+rVV10": {"on_each_member's_sign": {"agree": 2, "disagree": 0}, "on_each_pair's_order": {"agree": 1, "disagree": 0}, "mean_difference": -0.13, "mean_absolute_difference_as_percent_of_the_mean_size": 12.7, "mean_absolute_difference_in_changes_between_members_as_percent_of_their_mean_size": 12.5}, "ωB97M-V against r²SCAN+rVV10": {"on_each_member's_sign": {"agree": 2, "disagree": 0}, "on_each_pair's_order": {"agree": 1, "disagree": 0}, "mean_difference": -0.005, "mean_absolute_difference_as_percent_of_the_mean_size": 1.5, "mean_absolute_difference_in_changes_between_members_as_percent_of_their_mean_size": 9.4}, "RPBE against r²SCAN+rVV10": {"on_each_member's_sign": {"agree": 2, "disagree": 0}, "on_each_pair's_order": {"agree": 1, "disagree": 0}, "mean_difference": -0.255, "mean_absolute_difference_as_percent_of_the_mean_size": 25.0, "mean_absolute_difference_in_changes_between_members_as_percent_of_their_mean_size": 96.9}}}, {"quantity": "the saddle's energy from the gas, in eV", "methods_and_checks": ["A model of a step in thermal atomic layer etching. Materials and reagents are varied systematically, so this pair needn't be a known or workable etch. A star marks what is bound to the surface. Each gas is the one written molecule, though some would condense or form dimers, as those of Al and Ga do strongly. Plane-wave PAW DFT on slabs in the DFT code, with no zero-point terms. A learned potential proposed the structures, r²SCAN+rVV10 converged them, and any other method is a single point on those. This sort missed our check against the temperatures at which chlorosilanes begin to exchange Cl for F on fluoride powders, which tests only an order. Over 14 cases, the path's highest point over the free reagent in r²SCAN+rVV10 put 16 of 22 like pairs (73%) in the measured order, where the mark was 75% and chance gives 50%. No other reagent or sort of surface was tested. Si(CH₃)₄, which doesn't react, lay above SiCl₄ on 5 of the 5 fluorides that have both values, where the mark was 5 of 6. No single step's measured barrier was found. RPBE has no dispersion term, so can put a state that dispersion binds, as it does a large adsorbed molecule, far too high. The methods' agreement is therefore also counted without it. A search with twice the effort and another seed led DFT to a highest saddle or a product over 0.1 eV lower in 8 of 28 repeated cases (by up to 1.19 eV), and to another sort of outcome in 3. On bare oxides alone, it found a lower one in 4 of 7. "], "members": [{"member": "MgF₂", "note": "F* + SOCl₂ → Cl* + SOFCl. S goes to a bridging F that isn't bonded to that Mg atom. In r²SCAN+rVV10 this path's own products lie 1.1 eV above the saddle. In r²SCAN+rVV10 another proposed path, which wasn't followed, has a saddle 0.7 eV lower. Its own record lists a doubt.", "r²SCAN+rVV10": 0.03, "HSE06-D3(BJ)": 0.15, "rev-vdW-DF2": 0.13, "RPBE": 0.99, "ωB97M-V": 0.04}, {"member": "ZnF₂", "note": "F* + SOCl₂ → Cl* + SOFCl. S goes to a bridging F that isn't bonded to that Zn atom. In r²SCAN+rVV10 this path's own products lie 0.1 eV above the saddle. Its own record lists a doubt. ", "r²SCAN+rVV10": -0.28, "HSE06-D3(BJ)": -0.06, "rev-vdW-DF2": -0.18, "RPBE": 0.66, "ωB97M-V": -0.13}], "agreement": {"margin": 0.03, "all methods but RPBE": {"on_each_member's_sign": {"agree": 1, "disagree": 0, "too_close_to_tell": 1}, "on_each_pair's_order": {"agree": 1, "disagree": 0}}, "all methods": {"on_each_member's_sign": {"agree": 0, "disagree": 1, "too_close_to_tell": 1}, "on_each_pair's_order": {"agree": 1, "disagree": 0}}, "HSE06-D3(BJ) against r²SCAN+rVV10": {"on_each_member's_sign": {"agree": 1, "disagree": 0, "too_close_to_tell": 1}, "on_each_pair's_order": {"agree": 1, "disagree": 0}, "mean_difference": 0.17, "mean_absolute_difference_as_percent_of_the_mean_size": 109.7, "mean_absolute_difference_in_changes_between_members_as_percent_of_their_mean_size": 32.3}, "rev-vdW-DF2 against r²SCAN+rVV10": {"on_each_member's_sign": {"agree": 1, "disagree": 0, "too_close_to_tell": 1}, "on_each_pair's_order": {"agree": 1, "disagree": 0}, "mean_difference": 0.1, "mean_absolute_difference_as_percent_of_the_mean_size": 64.5, "mean_absolute_difference_in_changes_between_members_as_percent_of_their_mean_size": 0.0}, "ωB97M-V against r²SCAN+rVV10": {"on_each_member's_sign": {"agree": 1, "disagree": 0, "too_close_to_tell": 1}, "on_each_pair's_order": {"agree": 1, "disagree": 0}, "mean_difference": 0.08, "mean_absolute_difference_as_percent_of_the_mean_size": 51.6, "mean_absolute_difference_in_changes_between_members_as_percent_of_their_mean_size": 45.2}, "RPBE against r²SCAN+rVV10": {"on_each_member's_sign": {"agree": 0, "disagree": 1, "too_close_to_tell": 1}, "on_each_pair's_order": {"agree": 1, "disagree": 0}, "mean_difference": 0.95, "mean_absolute_difference_as_percent_of_the_mean_size": 612.9, "mean_absolute_difference_in_changes_between_members_as_percent_of_their_mean_size": 6.5}}}, {"quantity": "the adsorption energy, in eV", "methods_and_checks": ["A model of a step in thermal atomic layer etching. Materials and reagents are varied systematically, so this pair needn't be a known or workable etch. A star marks what is bound to the surface. Each gas is the one written molecule, though some would condense or form dimers, as those of Al and Ga do strongly. Plane-wave PAW DFT on slabs in the DFT code, with no zero-point terms. A learned potential proposed the structures, r²SCAN+rVV10 converged them, and any other method is a single point on those. This sort missed our check against the temperatures at which chlorosilanes begin to exchange Cl for F on fluoride powders, which tests only an order. Over 14 cases, the path's highest point over the free reagent in r²SCAN+rVV10 put 16 of 22 like pairs (73%) in the measured order, where the mark was 75% and chance gives 50%. No other reagent or sort of surface was tested. Si(CH₃)₄, which doesn't react, lay above SiCl₄ on 5 of the 5 fluorides that have both values, where the mark was 5 of 6. No single step's measured barrier was found. RPBE has no dispersion term, so can put a state that dispersion binds, as it does a large adsorbed molecule, far too high. The methods' agreement is therefore also counted without it. A search with twice the effort and another seed led DFT to a highest saddle or a product over 0.1 eV lower in 8 of 28 repeated cases (by up to 1.19 eV), and to another sort of outcome in 3. On bare oxides alone, it found a lower one in 4 of 7. "], "members": [{"member": "MgF₂", "note": "F* + SOCl₂ → Cl* + SOFCl. Its own record lists a doubt.", "r²SCAN+rVV10": -1.15, "HSE06-D3(BJ)": -1.11, "rev-vdW-DF2": -0.93, "RPBE": -0.08, "ωB97M-V": -1.15}, {"member": "ZnF₂", "note": "F* + SOCl₂ → Cl* + SOFCl. Its own record lists a doubt.", "r²SCAN+rVV10": -1.14, "HSE06-D3(BJ)": -0.9, "rev-vdW-DF2": -0.89, "RPBE": 0.21, "ωB97M-V": -0.97}], "agreement": {"margin": 0.03, "all methods but RPBE": {"on_each_member's_sign": {"agree": 2, "disagree": 0}, "on_each_pair's_order": {"agree": 0, "disagree": 0, "too_close_to_tell": 1}}, "all methods": {"on_each_member's_sign": {"agree": 1, "disagree": 1}, "on_each_pair's_order": {"agree": 0, "disagree": 0, "too_close_to_tell": 1}}, "HSE06-D3(BJ) against r²SCAN+rVV10": {"on_each_member's_sign": {"agree": 2, "disagree": 0}, "on_each_pair's_order": {"agree": 0, "disagree": 0, "too_close_to_tell": 1}, "mean_difference": 0.14, "mean_absolute_difference_as_percent_of_the_mean_size": 12.2, "mean_absolute_difference_in_changes_between_members_as_percent_of_their_mean_size": null}, "rev-vdW-DF2 against r²SCAN+rVV10": {"on_each_member's_sign": {"agree": 2, "disagree": 0}, "on_each_pair's_order": {"agree": 0, "disagree": 0, "too_close_to_tell": 1}, "mean_difference": 0.235, "mean_absolute_difference_as_percent_of_the_mean_size": 20.5, "mean_absolute_difference_in_changes_between_members_as_percent_of_their_mean_size": null}, "ωB97M-V against r²SCAN+rVV10": {"on_each_member's_sign": {"agree": 2, "disagree": 0}, "on_each_pair's_order": {"agree": 0, "disagree": 0, "too_close_to_tell": 1}, "mean_difference": 0.085, "mean_absolute_difference_as_percent_of_the_mean_size": 7.4, "mean_absolute_difference_in_changes_between_members_as_percent_of_their_mean_size": null}, "RPBE against r²SCAN+rVV10": {"on_each_member's_sign": {"agree": 1, "disagree": 1}, "on_each_pair's_order": {"agree": 0, "disagree": 0, "too_close_to_tell": 1}, "mean_difference": 1.21, "mean_absolute_difference_as_percent_of_the_mean_size": 105.7, "mean_absolute_difference_in_changes_between_members_as_percent_of_their_mean_size": null}}}, {"quantity": "the reaction energy, in eV", "methods_and_checks": ["A model of a step in thermal atomic layer etching. Materials and reagents are varied systematically, so this pair needn't be a known or workable etch. A star marks what is bound to the surface. Each gas is the one written molecule, though some would condense or form dimers, as those of Al and Ga do strongly. Plane-wave PAW DFT on slabs in the DFT code, with no zero-point terms. A learned potential proposed the structures, r²SCAN+rVV10 converged them, and any other method is a single point on those. This sort missed our check against the temperatures at which chlorosilanes begin to exchange Cl for F on fluoride powders, which tests only an order. Over 14 cases, the path's highest point over the free reagent in r²SCAN+rVV10 put 16 of 22 like pairs (73%) in the measured order, where the mark was 75% and chance gives 50%. No other reagent or sort of surface was tested. Si(CH₃)₄, which doesn't react, lay above SiCl₄ on 5 of the 5 fluorides that have both values, where the mark was 5 of 6. No single step's measured barrier was found. RPBE has no dispersion term, so can put a state that dispersion binds, as it does a large adsorbed molecule, far too high. The methods' agreement is therefore also counted without it. A search with twice the effort and another seed led DFT to a highest saddle or a product over 0.1 eV lower in 8 of 28 repeated cases (by up to 1.19 eV), and to another sort of outcome in 3. On bare oxides alone, it found a lower one in 4 of 7. "], "members": [{"member": "MgF₂", "note": "F* + SOCl₂ → Cl* + SOFCl. The surface after is in the lowest form that was found with the ligand on that atom, and not the path's own. Its own record lists a doubt. ", "r²SCAN+rVV10": 0.8, "rev-vdW-DF2": 0.92, "RPBE": 1.12, "HSE06-D3(BJ)": 0.7, "ωB97M-V": 0.66}, {"member": "ZnF₂", "note": "F* + SOCl₂ → Cl* + SOFCl. The surface after is in the lowest form that was found with the ligand on that atom, and not the path's own. Its own record lists a doubt.", "r²SCAN+rVV10": -0.31, "rev-vdW-DF2": -0.27, "RPBE": -0.07, "HSE06-D3(BJ)": -0.32, "ωB97M-V": -0.45}], "agreement": {"margin": 0.03, "all methods but RPBE": {"on_each_member's_sign": {"agree": 2, "disagree": 0}, "on_each_pair's_order": {"agree": 1, "disagree": 0}}, "all methods": {"on_each_member's_sign": {"agree": 2, "disagree": 0}, "on_each_pair's_order": {"agree": 1, "disagree": 0}}, "rev-vdW-DF2 against r²SCAN+rVV10": {"on_each_member's_sign": {"agree": 2, "disagree": 0}, "on_each_pair's_order": {"agree": 1, "disagree": 0}, "mean_difference": 0.08, "mean_absolute_difference_as_percent_of_the_mean_size": 14.4, "mean_absolute_difference_in_changes_between_members_as_percent_of_their_mean_size": 7.2}, "HSE06-D3(BJ) against r²SCAN+rVV10": {"on_each_member's_sign": {"agree": 2, "disagree": 0}, "on_each_pair's_order": {"agree": 1, "disagree": 0}, "mean_difference": -0.055, "mean_absolute_difference_as_percent_of_the_mean_size": 9.9, "mean_absolute_difference_in_changes_between_members_as_percent_of_their_mean_size": 8.1}, "ωB97M-V against r²SCAN+rVV10": {"on_each_member's_sign": {"agree": 2, "disagree": 0}, "on_each_pair's_order": {"agree": 1, "disagree": 0}, "mean_difference": -0.14, "mean_absolute_difference_as_percent_of_the_mean_size": 25.2, "mean_absolute_difference_in_changes_between_members_as_percent_of_their_mean_size": 0.0}, "RPBE against r²SCAN+rVV10": {"on_each_member's_sign": {"agree": 2, "disagree": 0}, "on_each_pair's_order": {"agree": 1, "disagree": 0}, "mean_difference": 0.28, "mean_absolute_difference_as_percent_of_the_mean_size": 50.5, "mean_absolute_difference_in_changes_between_members_as_percent_of_their_mean_size": 7.2}}}]}